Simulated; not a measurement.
{"formula": "BaAu2Ga", "space_group": "Pnma", "property": "optical response and colour of a metal", "method": {"name": "r²SCAN", "program": "dft", "known_error": "In our tests on 21 metals, its reflectance near 633 nm missed the measured one by 4 percentage points in the median, but by 19 to 28 in copper, TiN and AuAl₂, and in an earlier test by 38 in VN."}, "notes": ["The spectrum is that of independent particles, without local fields or spin–orbit coupling. The free electrons' damping isn't calculated, but taken as 0.1 eV. The transitions between bands are smeared by 0.1 eV, and their lifetimes, which would smooth peaks and dips, are left out.", "A reflectance is a flat surface's at normal incidence, and the colour is that of its mirror reflection in daylight. They and ε are means over polarisations. The film is free-standing and has that mean ε, and the sunlight is AM1.5G. The sphere is far smaller than the wavelength, and a value for a range is a mean over photon energy.", "r²SCAN puts the filled d bands of Au too high, so any transitions from them begin too low, in a true metal by some tenths of an eV.", "The lowest plasmon is taken as the first energy at which ε₁ rises through zero with an ε₂ under 2, or under 5 if that zero is sharp. The strongest peak of energy loss can lie far higher. Over 8 eV ε₁ often grazes zero, so the plasmon can be many eV wide, and another zero could have counted. Its energy hasn't been tested against measurement."], "values": {"unscreened_plasma_energy_of_free_electrons_eV": 2.62, "least_unscreened_plasma_energy_over_polarisations_eV": 2.09, "polarisation_of_plasmon_and_onset": "along b", "lowest_plasmon_eV": 10.32, "interband_onset_eV": null, "reflectance_percent": {"450 nm": 47, "550 nm": 54, "633 nm": 53, "650 nm": 53}, "permittivity_at_633_nm": {"ε1": -1.8, "ε2": 16}, "interband_ε2": {"0.5 eV": 61, "0.75 eV": 50, "1 eV": 39, "1.25 eV": 28, "1.5 eV": 23, "2 eV": 16, "3 eV": 11, "5 eV": 6.0}, "plasmonic_quality_−ε1/ε2_at_633_nm": 0.11, "colour_CIELAB": {"L*": 78, "a*": -1, "b*": 6, "C*": 6}, "sunlight_absorbed_by_an_opaque_piece_percent": 43, "daylight_through_a_10_nm_film_percent": 31, "width_of_hyperbolic_range_eV": 0.0, "absorption_of_a_small_sphere_in_water_um2_per_um3": {"400 to 700 nm": 20, "700 to 1350 nm": 5.6}, "mean_interband_ε2_from_800_to_2500_nm": 39}, "structure": {"cell": {"a": 8.476, "b": 7.105, "c": 6.468}, "sites": [["Ba", "4c", 0.0219, 0.25, 0.1534], ["Au", "8d", 0.1804, 0.0546, 0.5801], ["Ga", "4c", 0.3601, 0.25, 0.8568]], "relaxed_in": "r²SCAN", "starting_structure": "a guess, made by putting other elements into a known structure and scaling its cell"}, "ground_state": {"method": "r²SCAN", "program": "dft", "energy_above_hull_meV_per_atom": 66, "magnetic_order": "none"}, "notes_on_the_results": {"notes": ["The free electrons' plasma energy is 2.62 eV (2.1 along a, 3.3 along b and 2.4 along c). The plasmon is given for light polarised along b, where the crystal conducts best. With the transitions between bands, the lowest plasmon lies at 10.32 eV, where that polarisation's ε₁ rises through zero and ε₂, with the free electrons' part, is 1.5.", "For light polarised along b, the ε₂ of the transitions between bands is already over 1 at 0.3 eV, the lowest energy that is looked at, so no onset is given. A clear window, in which it stays under 1 just above the plasmon, is looked for only where the plasmon lies under 5 eV.", "At 633 nm, by axis, ε is 4.7 + 19i along a, −9.7 + 18i along b and −0.47 + 11i along c. Depending on the polarisation, it reflects 49% along a, 64% along b and 45% along c, a contrast of 20 points by the unrounded values.", "The absorption of a small sphere of it in water has no strong, clear peak between 0.5 and 5 eV, but rises to 76 μm² per μm³ by 5 eV. The sphere's plasmon needs ε₁ near −3.5 and a small ε₂.", "From 0.3 eV, the lowest energy that is looked at, to 3.26 eV, ε₁ is negative for one polarisation and positive for another, and that is the widest of several such stretches. But to count as hyperbolic it has to be larger in size than ε₂ in both, and no such range is 0.05 eV wide. Within that stretch it comes nearest at 1.36 eV, where ε is 6.4 + 21i along a, −16 + 34i along b and −3.6 + 23i along c."]}, "run_times": {"this_property": ["r²SCAN single point with independent-particle optics (16 atoms, 160 k-points, 80-point k-mesh for the optics, 252 bands, k·p interpolation between the k-points): 89 s on 16 vCPUs (AMD EPYC)."]}}